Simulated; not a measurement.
{"formula": "BaAgTeF", "space_group": "P4/nmm", "property": "core-level shift in X-ray photoemission", "of": {"line": "F 1s", "reference": "LiF, in space group 225"}, "method": {"name": "r²SCAN without spin–orbit coupling, with a core electron taken out of one atom in a supercell of 64 atoms, and the valence electrons relaxed (ΔSCF). Our own script subtracts the reference crystal's result", "program": "VASP 6.6.1, with our DFT code and pydefect 0.10.1 for a charged supercell's images", "known_error": "We have set no line of F against a measurement. Counted from the valence band's top, O's line in four ionic oxides came out 1.1 to 1.4 eV too high in our tests, and any such error in the reference's line makes this shift too low, unless this crystal shares it."}, "notes": ["The hole leaves the supercell charged. The screening part includes a correction of +0.31 eV for its periodic images, with the electrons' permittivity of 4.8 to 6.2 that our DFT code gives in r²SCAN.", "Counted from the valence band's top, as the known error's measurements of such crystals are too, a shift tells as much of that top as of the atom's charge. Counted from the Fermi level, as most spectra are, the line would lie higher by up to that top's real distance from the conduction band. The top is r²SCAN's, whose error differs between kinds of state, so a small shift between two crystals with unlike tops may be the functional's.", "If the valence band's top is mainly of the p states of Te, spin–orbit coupling would raise it, and the shift with it, by tenths of an eV.", "The reference is counted from its valence band's top, so the shift is higher than it would be from its Fermi level, by up to its gap. The reference's hole is corrected for its periodic images, and that is subtracted with it.", "A positive shift is a higher binding energy than the reference's. The initial-state part is from the level's depth in the ground state, and the screening part is positive where the hole is screened less well than in the reference. Satellites, vibrations and surfaces are left out.", "The level's depth is from the crystal's own cell, and the screening part from two runs of the supercell with the same settings, with the hole and without. There the hole's atom is a species of its own, and the others may have softer PAW files.", "The reference was calculated at its measured structure.", "The remaining notes are on the crystal's structure and ground state.", "r²SCAN+rVV10 puts Cu's and Ag's filled d levels too high, so such a compound's gap is typically 0.6 to 1.1 eV too narrow, and can close.", "With spin–orbit coupling a gap in r²SCAN+rVV10 is usually too narrow, so it needn't be nearer the real one than the gap without."], "structure": {"origin_choice": 2, "cell": {"a": 4.529, "c": 9.544}, "sites": [["Ag", "2a", 0.75, 0.25, 0], ["Ba", "2c", 0.25, 0.25, 0.3538], ["Te", "2c", 0.25, 0.25, 0.8129], ["F", "2b", 0.75, 0.25, 0.5]], "relaxed_in": "r²SCAN+rVV10", "starting_structure": "a calculated one from the Materials Project"}, "values": {"binding_energy_shift_eV": 2.83, "initial_state_part_eV": 4.57, "screening_part_eV": -1.74, "counted_from": "the valence band's top", "reference_counted_from": "the valence band's top"}, "ground_state": {"method": "r²SCAN+rVV10", "program": "our DFT code", "energy_above_hull_meV_per_atom": 0, "magnetic_order": "none"}, "notes_on_the_results": {"notes": ["Only the shift is given, since we have no measured line of the reference to set a scale."]}, "run_times": {"this_property": ["Our DFT code, r²SCAN DFPT permittivity and Born charges with their ground state (8 atoms, 100 k-points, further k-points of its own for the field's response): 17 s on 16 vCPUs (AMD EPYC).", "Our DFT code, r²SCAN DFPT permittivity and Born charges with their ground state (2 atoms, 8×8×8 k-mesh, further k-points of its own for the field's response): 19 s on 4 vCPUs (Intel Xeon).", "pydefect, image-charge correction, 2 runs: 1 to 2 s each on 4 vCPUs.", "Its runs, timed or not, include those on its reference."]}}